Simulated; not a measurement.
{"formula": "NdMn3V4O12", "space_group": "R-3", "property": "effective masses", "method": {"name": "r²SCAN+U without spin–orbit coupling or phonons, as the bare bands' conductivity masses, averaged over each edge's carriers at 300 K", "program": "Our DFT code and BoltzTraP2 26.3.1"}, "notes": ["A carrier's mass is the harmonic mean over directions.", "The distance to the next band is the least at one k-point, among the states within 0.1 eV of the edge.", "A density-of-states mass is that of one band with both spins which would hold as many carriers.", "Real 4f levels, which are left out, can lie within the gap, and then take the place of a band edge.", "The moments are held in their order, which a real crystal may have lost at 300 K. Another order, even of nearly the same energy, can halve or double a heavy mass.", "These masses can depend strongly on the U, and with the same U two codes differed by a quarter in one of our tests. Real carriers in such a crystal may hop as small polarons, which are left out.", "Coordinates of k are in the reciprocal axes of the conventional cell.", "The remaining notes are on the crystal's structure and ground state.", "The crystal's structure is within 0.1 Å of space group Im-3.", "Nd is calculated as trivalent, with its 4f electrons held in the core, so their moment and levels are left out. Its PAW file is pslibrary's, regenerated with an added f projector that was set by agreement with VASP.", "In our tests on oxides, the gap in r²SCAN with a U missed measured ones by 0.5 eV on average, and was about as often too wide as too narrow.", "r²SCAN+U can choose the wrong magnetic order, or give one to a crystal that really has none.", "With a U, an order of the d orbitals can distort a crystal far more than it really does."], "caution": "Some of these results are doubtful; see the notes after them.", "values": {"electron_mass_mₑ": 2.7, "electron_masses_by_direction_mₑ": {"in the ab plane": 3.0, "along c": 2.2}, "electron_density_of_states_mass_mₑ": 3.5, "effective_density_of_conduction_states_at_300_K_per_cm3": 1.6e+20, "conduction_bottom_at": "zone-boundary point k = (0, 1, 0.5)", "distance_to_the_next_conduction_band_of_its_spin_eV": 0.0, "distance_to_the_conduction_bottom_of_the_other_spin_eV": 1.19, "hole_mass_mₑ": 7.9, "hole_masses_by_direction_mₑ": {"in the ab plane": 9.2, "along c": 6.2}, "hole_density_of_states_mass_mₑ": 11, "effective_density_of_valence_states_at_300_K_per_cm3": 8.7e+20, "valence_top_at": "zone-boundary point k = (0, 1, 0.5)", "distance_to_the_next_valence_band_of_its_spin_eV": 0.0, "distance_to_the_valence_top_of_the_other_spin_eV": 2.45}, "structure": {"cell": {"a": 10.564, "c": 6.458}, "sites": [["Nd", "3a", 0, 0, 0], ["Mn", "9e", 0.5, 0, 0], ["V", "3b", 0, 0, 0.5], ["V", "9d", 0.5, 0, 0.5], ["O", "18f", 0.0159, 0.1595, 0.6809], ["O", "18f", 0.0446, 0.264, 0.0828]], "relaxed_in": "r²SCAN+U (U = 1.7 eV on Mn and 1 eV on V)", "starting_structure": "a calculated one from the Materials Project"}, "ground_state": {"method": "r²SCAN+U", "program": "our DFT code", "energy_above_hull_meV_per_atom": 30, "magnetic_order_without_4f_moments": "ferromagnetic"}, "notes_on_the_results": {"notes": ["Two bands of one spin meet at the valence top, to within 5 meV.", "The gap of these bands, 0.48 eV, is well under HSE06's, 1.60, but HSE06 can overstate the gaps of such compounds, so either may be the nearer.", "The real crystal may be a metal, without these band edges.", "The remaining notes are on the crystal's structure and ground state.", "The crystal's relaxation began in space group Im-3 with 20 atoms in the primitive cell, and didn't keep that symmetry."], "on_the_method": {"known_error": "We have no test on magnets or on bands as narrow as its holes', whose masses depend strongly on the functional and the U, and whose real carriers often hop as small polarons."}}, "run_times": {"this_property": ["Our DFT code, r²SCAN+U single point with band energies, 6 runs (20 atoms, 6×6×6 k-mesh, spin-polarised): from 13 s (bands at 1 k-point) to 64 s (bands at 273 k-points) on 16 vCPUs (AMD EPYC), summing to 4.0 min.", "BoltzTraP2, band interpolation and Boltzmann transport (20 atoms, 10 bands, 559 irreducible k-points): 8 s on 4 vCPUs (AMD EPYC).", "Together these used 65 vCPU-minutes."]}}